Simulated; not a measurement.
{"material": "Hf0.5Zr0.5O2, as a (101) film at +1% biaxial strain", "wanted": "its permittivity, stiffness and piezoelectric constants", "series": ["Hf0.5Zr0.5O2, in a cell of 32 formula units, as a film at +1% strain: the film's plane changes", "Hf0.5Zr0.5O2, in a cell of 32 formula units, as a (101) film: the strain changes", "Fluorite oxides, in a cell of 32 formula units, as a (101) film at +1% strain: the host changes"], "method": "Plane-wave PAW DFT in our DFT code, at 0 K, in a neutral periodic cell of 32 formula units, Hf16Zr16O64, with a smooth cutoff centred at 570 eV (510 in HSE06). Structures were searched with the learned potential PET-MAD, and relaxed on the forces of r²SCAN+rVV10. The cations are in one fixed quasi-random arrangement. The film is a bulk cell with no surfaces, whose plane is held at this strain from the same composition's stress-free polar phase (positive is tensile). It can stretch and shear out of that plane. The other phases are clamped to that plane, each in the lowest of the orientations that fit it best. One that wasn't found may last in an orientation that fits less well. Values in r²SCAN, PBEsol and LDA are each relaxed again in that functional, on its own lattice. Gaps are between the last filled and the first empty level on four k-points that include Γ, after a search for lower electronic states, and HSE06's are on the r²SCAN+rVV10 structures. Optical permittivities and Born charges are by perturbation theory, on k-points that our DFT code refines. The ions' harmonic response, the stiffness and the Berry phases are by finite differences on the k-point (¼, ¼, ¼).", "definitions": "Permittivities are relative and at fixed strain, stiffnesses are at fixed field, and piezoelectric constants are the proper ones. All are those of one domain, with no part from moving walls, hopping defects or a change of phase. Axes 1, 2 and 3 are x, y and z, which lie along or near each cell's a, b and c. In the polar phase a is the long axis, and c points along the polarisation as counted from the fluorite structure. The tetragonal phase has a cell like the fluorite's, and its fourfold axis is that of its largest shift, which is usually a. d33f is along the normal of the film, with the plane across it clamped. A mean is a third of the trace. Stiffnesses are the slopes of the stress in the strained state, and C13 is that of σ3. The effective polar frequency is that at which one vibration with all the Born charges' strength would give the ions' part of the permittivity. The shifts are means along axis 3, for a field or a strain along it, and linearity is tested only there. Coordinations are Hoppe's effective ones.", "known_errors": ["Mean errors of r²SCAN+rVV10 against measurements at room temperature, with marks that were set beforehand: monoclinic and polar fluorites' static permittivity, 17% on 4 values (mark 25%); bulk yttria-stabilised zirconia's static permittivity, 21% on 4 values (mark 20%) and 44% on 1 change with doping, which misses; doped tetragonal and cubic films' static permittivity, 41% on 6 values (mark 25%), which misses; yttria-stabilised zirconia's optical permittivity, 9% on 1 value (mark 10%).", "For HfO2 and its alloys alone, the sizes were off by these amounts: static permittivity −31 to +145% (8 values).", "For ZrO2 and its alloys alone, the sizes were off by these amounts: static permittivity −11 to +27% (6 values); optical permittivity +9% (1 value).", "Laboratories differ by up to about half on these permittivities. Stiffnesses, piezoelectric constants, strained films and uncompensated vacancies weren't checked against measurements.", "Against denser k-meshes, in one or two doped cells, the semilocal permittivities, stiffnesses and e33 moved by 0.2% at most, and the shears' e by under 2%, but the one k-point splits tetragonal HfO2's two equal principal values by up to 6%.", "In 16 polar cells VASP, along our DFT code's patterns of shifts, differed on average by 2.9% in the ions' part of ε33, 3.7% in e33 and 0.6% in C33.", "In 3 doped hafnias, the standard deviation between two or three quasi-random arrangements was 0 to 2% in the monoclinic phase's mean static permittivity, 1 to 5% in the polar one's, 18 to 39% in the tetragonal one's and 7 to 43% in e33.", "In 5 doped zirconias, the standard deviation between two or three quasi-random arrangements was 0 to 1% in the monoclinic phase's mean static permittivity, 1 to 10% in the polar one's, 2 to 7% in the tetragonal one's and 3 to 32% in e33."], "phases": {"polar orthorhombic (Pca2₁)": {"mean_static_permittivity": {"r²SCAN+rVV10": 23.8, "r²SCAN": 24.7, "PBEsol": 25.3, "LDA": 23.6}, "static_permittivity_normal_to_the_film": {"r²SCAN+rVV10": 22.2, "r²SCAN": 22.8, "PBEsol": 23.2, "LDA": 21.9}, "static_permittivity_11_22_33": {"r²SCAN+rVV10": [20.4, 26.5, 24.6], "r²SCAN": [20.9, 27.7, 25.6], "PBEsol": [21.7, 28.6, 25.5], "LDA": [20.5, 26.6, 23.8]}, "mean_optical_permittivity": {"r²SCAN+rVV10": 4.9, "r²SCAN": 4.88, "PBEsol": 5.33, "LDA": 5.33}, "e33_C_per_m2": {"r²SCAN+rVV10": -1.47, "r²SCAN": -1.37, "PBEsol": -1.4, "LDA": -1.53}, "e31_C_per_m2": {"r²SCAN+rVV10": -1.84, "r²SCAN": -2.16, "PBEsol": -1.76, "LDA": -1.39}, "e32_C_per_m2": {"r²SCAN+rVV10": -1.59, "r²SCAN": -1.63, "PBEsol": -1.53, "LDA": -1.44}, "e15_C_per_m2": {"r²SCAN+rVV10": -0.26, "r²SCAN": -0.33, "PBEsol": -0.26, "LDA": -0.18}, "e24_C_per_m2": {"r²SCAN+rVV10": 0.71, "r²SCAN": 0.7, "PBEsol": 0.76, "LDA": 0.78}, "d33f_pm_per_V": {"r²SCAN+rVV10": -3.11, "r²SCAN": -3.46, "PBEsol": -3.1, "LDA": -2.61}, "C11_C22_C33_GPa": {"r²SCAN+rVV10": [369, 405, 389], "r²SCAN": [343, 402, 391], "PBEsol": [356, 389, 374], "LDA": [397, 409, 387]}, "C23_C13_C12_GPa": {"r²SCAN+rVV10": [126, 105, 136], "r²SCAN": [125, 96, 123], "PBEsol": [124, 106, 133], "LDA": [133, 123, 154]}, "C44_C55_C66_GPa": {"r²SCAN+rVV10": [89, 88, 127], "r²SCAN": [88, 81, 121], "PBEsol": [83, 82, 120], "LDA": [88, 91, 131]}, "gap_eV": {"r²SCAN+rVV10": 4.55, "r²SCAN": 4.55, "PBEsol": 4.01, "LDA": 4.02, "HSE06": 5.69}, "lattice_constants_A": {"r²SCAN+rVV10": [5.253, 5.09, 5.067], "r²SCAN": [5.27, 5.101, 5.081], "PBEsol": [5.244, 5.085, 5.06], "LDA": [5.199, 5.047, 5.018]}, "what_explains_them_in_r²SCAN+rVV10": {"angles_deg": [90.0, 91.1, 90.0], "volume_per_cation_site_A3": 33.87, "density_g_per_cm3": 8.18, "by_element": {"Hf": {"coordination": 6.8, "bond_A": 2.139, "bader_charge_e": 2.73, "mean_born_charge_e": 5.25, "shift_against_O_pm_per_MV_per_cm": 0.76, "shift_against_O_pm_per_percent_of_strain": -1.05}, "Zr": {"coordination": 6.7, "bond_A": 2.151, "bader_charge_e": 2.69, "mean_born_charge_e": 5.34, "shift_against_O_pm_per_MV_per_cm": 0.83, "shift_against_O_pm_per_percent_of_strain": -1.13}, "O": {"coordination": 3.4, "bond_A": 2.144, "bader_charge_e": -1.36, "mean_born_charge_e": -2.65}}, "mean_stress_in_the_plane_GPa": 3.7, "anions'_mean_polar_shift_A": 0.279, "effective_polar_frequency_per_cm": 300, "ions'_part_of_the_permittivity_33": {"linear": 19.8, "between fields of ±1 MV/cm": 19.8}, "with_the_ions_clamped": {"e33_C_per_m2": 0.64, "C33_GPa": 433}, "ions'_part_of_e33_C_per_m2": {"linear": -2.11, "between strains of ±0.5%": -2.11}}}, "tetragonal (P4₂/nmc)": {"orientation": "It has its fourfold axis at about 45° to the film's normal.", "mean_static_permittivity": {"r²SCAN+rVV10": 62.2, "r²SCAN": 77.1, "PBEsol": 65.3, "LDA": 49.5}, "static_permittivity_normal_to_the_film": {"r²SCAN+rVV10": 49.5, "r²SCAN": 62.1, "PBEsol": 51.6, "LDA": 39.3}, "static_permittivity's_principal_values": {"r²SCAN+rVV10": [17.4, 80.3, 88.9], "r²SCAN": [17.4, 97.8, 116.2], "PBEsol": [18.6, 84.0, 93.3], "LDA": [18.8, 62.1, 67.5]}, "mean_optical_permittivity": {"r²SCAN+rVV10": 4.93, "r²SCAN": 4.9, "PBEsol": 5.37, "LDA": 5.39}, "gap_eV": {"r²SCAN+rVV10": 4.8, "r²SCAN": 4.81, "PBEsol": 4.21, "LDA": 4.18, "HSE06": 5.94}, "lattice_constants_A": {"r²SCAN+rVV10": [5.066, 5.09, 5.202], "r²SCAN": [5.076, 5.101, 5.225], "PBEsol": [5.059, 5.085, 5.187], "LDA": [5.023, 5.047, 5.125]}, "share_of_Hf_and_Zr_with_eight_bonds_of_those_that_vacancies_allow": {"r²SCAN+rVV10": 1.0, "r²SCAN": 1.0, "PBEsol": 1.0, "LDA": 1.0}, "what_explains_them_in_r²SCAN+rVV10": {"angles_deg": [90.0, 91.7, 90.0], "volume_per_cation_site_A3": 33.52, "density_g_per_cm3": 8.265, "by_element": {"Hf": {"coordination": 6.5, "bond_A": 2.139, "bader_charge_e": 2.74, "mean_born_charge_e": 5.31, "shift_against_O_pm_per_MV_per_cm": 0.55}, "Zr": {"coordination": 6.6, "bond_A": 2.153, "bader_charge_e": 2.7, "mean_born_charge_e": 5.39, "shift_against_O_pm_per_MV_per_cm": 0.45}, "O": {"coordination": 3.3, "bond_A": 2.146, "bader_charge_e": -1.36, "mean_born_charge_e": -2.67}}, "mean_stress_in_the_plane_GPa": 2.0, "anions'_mean_tetragonal_shift_along_a_b_c_A": [0.0, 0.0, 0.27], "effective_polar_frequency_per_cm": 174, "ions'_part_of_the_permittivity_33": {"linear": 12.9, "between fields of ±1 MV/cm": 13.0}}}, "monoclinic (P2₁/c)": {"not_found": "It relaxed to a structure nearer to the polar phase. It ended 0.03 Å rms from the pure polar phase, with 0 atoms over 0.7 Å from its sites, and 3% of the way to the monoclinic phase."}}, "changes": {"from": "Hf0.5Zr0.5O2, as a (101) film at 0% biaxial strain", "the polar phase's static permittivity normal to the film": {"r²SCAN+rVV10": 0.2, "r²SCAN": 0.2, "PBEsol": 0.2, "LDA": 0.2, "methods_agree_on_the_sign": "too close to tell"}, "the polar phase's e33, in C/m²": {"r²SCAN+rVV10": 0.05, "r²SCAN": 0.01, "PBEsol": 0.04, "LDA": 0.09, "methods_agree_on_the_sign": "too close to tell"}, "the polar phase's d33 with its plane clamped, in pm/V": {"r²SCAN+rVV10": 0.6, "r²SCAN": 0.65, "PBEsol": 0.62, "LDA": 0.57, "methods_agree_on_the_sign": "yes"}, "the tetragonal phase's static permittivity normal to the film, with its fourfold axis at about 45° to the film's normal": {"r²SCAN+rVV10": 1.1, "r²SCAN": 2.3, "PBEsol": 0.6, "LDA": 0.6, "methods_agree_on_the_sign": "yes"}}, "r²SCAN+rVV10_structure_of_the_polar_phase": {"cell_A": [[10.507, 0.007, -0.093], [0.0, 10.181, 0.0], [-0.099, 0.007, 10.134]], "fractional_positions": {"Hf": "0.9845 0.9911 0.0002; 0.9845 0.9905 0.5005; 0.0162 0.7584 0.2504; 0.9843 0.4908 0.4997; 0.0156 0.2578 0.7493; 0.7342 0.7582 0.5003; 0.7343 0.2590 0.5005; 0.5159 0.7572 0.7493; 0.5156 0.7573 0.2495; 0.4840 0.4912 0.0000; 0.4842 0.4913 0.5001; 0.5157 0.2585 0.7497; 0.2659 0.9914 0.2496; 0.2345 0.7595 0.0007; 0.2345 0.7589 0.5001; 0.2343 0.2585 0.9997", "Zr": "0.0154 0.7574 0.7494; 0.9858 0.4915 0.0008; 0.0158 0.2564 0.2495; 0.7654 0.9933 0.7494; 0.7657 0.9920 0.2507; 0.7346 0.7585 0.0007; 0.7650 0.4924 0.7493; 0.7652 0.4930 0.2503; 0.7351 0.2591 0.0006; 0.4845 0.9913 0.0004; 0.4850 0.9907 0.5009; 0.5147 0.2577 0.2500; 0.2650 0.9926 0.7501; 0.2656 0.4930 0.7495; 0.2653 0.4936 0.2494; 0.2344 0.2580 0.5004", "O": "0.8653 0.8579 0.8748; 0.8839 0.8565 0.6235; 0.8660 0.8549 0.3751; 0.8856 0.8565 0.1249; 0.9341 0.5908 0.8206; 0.8189 0.5905 0.5690; 0.9352 0.5909 0.3205; 0.8176 0.5902 0.0699; 0.8657 0.3561 0.8734; 0.8842 0.3556 0.6237; 0.8646 0.3565 0.3753; 0.8844 0.3568 0.1244; 0.9343 0.0915 0.8213; 0.8178 0.0903 0.5687; 0.9349 0.0893 0.3218; 0.8184 0.0898 0.0705; 0.6141 0.8928 0.8740; 0.6343 0.8910 0.6247; 0.6152 0.8917 0.3749; 0.6337 0.8922 0.1253; 0.6838 0.6598 0.8202; 0.5688 0.6578 0.5714; 0.6840 0.6601 0.3213; 0.5671 0.6583 0.0721; 0.6140 0.3938 0.8746; 0.6337 0.3923 0.6243; 0.6149 0.3933 0.3758; 0.6334 0.3938 0.1243; 0.6831 0.1602 0.8200; 0.5679 0.1593 0.5715; 0.6844 0.1594 0.3220; 0.5682 0.1589 0.0710; 0.3649 0.8552 0.8745; 0.3840 0.8544 0.6243; 0.3648 0.8554 0.3740; 0.3832 0.8557 0.1250; 0.4348 0.5907 0.8208; 0.3184 0.5904 0.5689; 0.4350 0.5910 0.3211; 0.3180 0.5910 0.0690; 0.3654 0.3558 0.8743; 0.3851 0.3565 0.6243; 0.3651 0.3573 0.3744; 0.3841 0.3567 0.1230; 0.4339 0.0913 0.8198; 0.3174 0.0893 0.5697; 0.4338 0.0893 0.3198; 0.3169 0.0906 0.0710; 0.1150 0.8935 0.8757; 0.1340 0.8925 0.6238; 0.1154 0.8940 0.3749; 0.1342 0.8938 0.1250; 0.1842 0.6593 0.8226; 0.0693 0.6580 0.5699; 0.1843 0.6609 0.3208; 0.0684 0.6600 0.0723; 0.1151 0.3922 0.8742; 0.1329 0.3928 0.6242; 0.1143 0.3936 0.3744; 0.1353 0.3919 0.1239; 0.1839 0.1601 0.8206; 0.0672 0.1578 0.5720; 0.1844 0.1582 0.3201; 0.0679 0.1590 0.0688"}}, "run_times": ["one phase's search with PET-MAD, and its r²SCAN+rVV10 relaxations in our DFT code, 3 runs (96 atoms): 60 to 85 s each on 4 vCPUs (AMD EPYC).", "one phase's r²SCAN+rVV10 relaxations in our DFT code as a clamped film, with starts and steps from PET-MAD, 3 runs (96 atoms): 53 to 387 s each on 8 vCPUs (Intel Xeon).", "r²SCAN+rVV10 relaxations and responses to fields and strains, for 2 phases, in our DFT code (96 atoms): 4,390 s on 16 vCPUs (Intel Xeon).", "the phases relaxed again in r²SCAN, in our DFT code, with steps from PET-MAD (96 atoms): 190 s on 8 vCPUs (Intel Xeon).", "r²SCAN relaxations and responses to fields and strains, for 2 phases, in our DFT code (96 atoms): 1,198 s on 16 vCPUs (AMD EPYC).", "the phases relaxed again in PBEsol, in our DFT code, with steps from PET-MAD (96 atoms): 255 s on 8 vCPUs (Intel Xeon).", "PBEsol relaxations and responses to fields and strains, for 2 phases, in our DFT code (96 atoms): 1,019 s on 16 vCPUs (AMD EPYC).", "the phases relaxed again in LDA, in our DFT code, with steps from PET-MAD (96 atoms): 127 s on 8 vCPUs (Intel Xeon).", "LDA relaxations and responses to fields and strains, for 2 phases, in our DFT code (96 atoms): 2,031 s on 16 vCPUs (AMD EPYC 9755).", "HSE06 single points in our DFT code, with a search for lower electronic states (96 atoms): 522 s on 16 vCPUs (AMD EPYC)."]}